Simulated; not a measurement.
{"formula": "TbHo2TmN4", "space_group": "P2/m", "property": "relaxed structure and formation energy", "method": {"name": "r²SCAN", "program": "our DFT code", "known_error": "On compounds of trivalent lanthanides with 4f in the core in our tests, it missed measured volumes by 1.5% and five formation enthalpies by 0.1 eV per atom on average. Its competing phases and elements may have used any of our builds. Put on one zero, their energies agreed within 0.13 meV per atom in nine of ten, but about one magnetic run in fifty ended in another state."}, "notes": ["A learned potential took the relaxation's first steps, and DFT finished it. No distortion of lower symmetry was looked for, except any that an order of spins or orbitals brings, so the crystal may be unstable against one.", "The hull is built from a list of measured and predicted phases of these elements, in the same method. Most of those were relaxed by a learned potential and then loosely by DFT, which in a few left the potential's cell as it was.", "A label such as Ho1 counts that element's sites, in the structure's order.", "Our list of phases has no other structure of this formula, so none was compared.", "Tb, Ho and Tm are calculated as trivalent, with their 4f electrons held in the core, so those moments and levels are left out. Their PAW files are pslibrary's, regenerated with an added f projector that was set by agreement with VASP.", "Holding 4f in the core leaves false steps in formation energy from one lanthanide to the next. The energy above the hull mostly cancels these steps. A frozen 4f shell overstates the lanthanides' contraction. In our r²SCAN tests against measured cells, insulators' volumes were typically 2% too large with Pr or Nd and 1 to 2% too small with Dy to Tm, against 0.5% too large with Y, La or Lu. Tm's empty 4f level may really lie below the conduction band, and narrow the gap."], "caution": "Some of these results are doubtful; see the notes after them.", "values": {"formation_energy_eV_per_atom": -2.033, "energy_above_hull_meV_per_atom": 7, "band_gap_eV": 0.4, "gap_is_direct": true, "least_direct_gap_eV": 0.4, "density_g_per_cm3": 10.36, "volume_Å3_per_atom": 14.3, "magnetic_order_without_4f_moments": "none", "dimensions_of_bonding": 3, "is_polar": false, "nearest_neighbours_Å": {"Ho–N": 2.42, "Tm–N": 2.42, "Tb–N": 2.44}, "neighbours": {"Tb": "6 N at 2.44 Å, 2 Tb at 3.43 Å, 6 Ho at 3.43 Å and 4 Tm at 3.43 Å [TbN₆ octahedron]", "Ho1": "6 N at 2.44 Å, 6 Ho at 3.43 Å, 4 Tb at 3.43 Å and 2 Tm at 3.43 Å [HoN₆ octahedron]", "Ho2": "6 N at 2.42 Å, 6 Ho at 3.43 Å, 4 Tm at 3.43 Å and 2 Tb at 3.43 Å [HoN₆ octahedron]", "Tm": "6 N at 2.42 Å, 2 Tm at 3.43 Å, 6 Ho at 3.43 Å and 4 Tb at 3.43 Å [TmN₆ octahedron]", "N1": "3 Ho (1 at 2.42 and 2 at 2.44 Å), 2 Tm at 2.42 Å and 1 Tb at 2.44 Å", "N2": "3 Ho (2 at 2.42 and 1 at 2.44 Å), 1 Tm at 2.42 Å and 2 Tb at 2.44 Å"}, "lowest_mixture_of_other_formulas": [{"formula": "HoN", "space_group": "Fm-3m", "share_of_atoms": 0.5, "formation_energy_eV_per_atom": -2.043, "structure_is_from": "the Materials Project"}, {"formula": "TbN", "space_group": "Fm-3m", "share_of_atoms": 0.25, "formation_energy_eV_per_atom": -1.939, "structure_is_from": "the Materials Project"}, {"formula": "TmN", "space_group": "Fm-3m", "share_of_atoms": 0.25, "formation_energy_eV_per_atom": -2.136, "structure_is_from": "the Materials Project"}], "energy_above_that_mixture_meV_per_atom": 7}, "structure": {"cell": {"a": 5.945, "b": 3.432, "c": 5.945, "beta": 109.47}, "sites": [["Tb", "1a", 0, 0, 0], ["Ho", "1e", 0.5, 0.5, 0], ["Ho", "1g", 0.5, 0, 0.5], ["Tm", "1f", 0, 0.5, 0.5], ["N", "2m", 0.2491, 0, 0.7469], ["N", "2n", 0.2512, 0.5, 0.2532]], "relaxed_in": "r²SCAN", "before_relaxation": {"source": "a calculated one from the Alexandria database", "space_group": "P2/m", "cell": {"a": 5.976, "b": 3.451, "c": 5.976, "beta": 109.45}, "sites": [["Tb", "1a", 0, 0, 0], ["Ho", "1e", 0.5, 0.5, 0], ["Ho", "1g", 0.5, 0, 0.5], ["Tm", "1f", 0, 0.5, 0.5], ["N", "2m", 0.2491, 0, 0.7471], ["N", "2n", 0.251, 0.5, 0.2529]]}}, "notes_on_the_results": {"notes": ["With a gap as narrow as this crystal's, r²SCAN can put the wrong valley lowest, as it does in Ge.", "Through its 6 N, Tb shares edges with 2 Tb, 6 Ho and 4 Tm, and corners with 6 Ho. Through its 6 N, Ho1 shares edges with 4 Tb, 6 Ho and 2 Tm, and corners with 6 Tm. Through its 6 N, Ho2 shares edges with 2 Tb, 6 Ho and 4 Tm, and corners with 6 Tb. Through its 6 N, Tm shares edges with 4 Tb, 6 Ho and 2 Tm, and corners with 6 Ho.", "The formation energy is relative to hcp Tb (taken without spin, though weak 5d moments would lower that metal by about 20 meV per atom in r²SCAN with 4f frozen), hcp Ho (taken without spin, though weak 5d moments would lower that metal by about 20 meV per atom in r²SCAN with 4f frozen), hcp Tm (taken without spin, though weak 5d moments would lower that metal by about 25 meV per atom in r²SCAN with 4f frozen) and N₂ molecules.", "No moments survive from a start with parallel spins.", "The band gap is direct, at Γ.", "In r²SCAN, a gap as narrow as this crystal's is often half the real one, or less."]}, "run_times": {"relaxation_and_ground_state": ["The learned potential PET-OMat, first guess at the structure, which DFT may not use (8 atoms): 12 s on 4 vCPUs (AMD EPYC).", "Our DFT code, r²SCAN single point, 3 runs (8 atoms): from 18 s (80 k-points, spin-polarised) to 31 s (384 k-points) on 4 vCPUs (Intel Xeon), summing to 72 s.", "Our DFT code, r²SCAN relaxation (8 atoms, 144 k-points, 6 steps): 23 s on 4 vCPUs (Intel Xeon).", "Our DFT code, r²SCAN single point with band energies (8 atoms, 224 k-points, bands at 299 k-points): 13 s on 16 vCPUs (Intel Xeon).", "Our DFT code, r²SCAN single point with band energies (8 atoms, 224 k-points, bands at 20 k-points): 20 s on 4 vCPUs (Intel Xeon).", "Together these used 12 vCPU-minutes."]}}